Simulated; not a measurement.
{"formula": "TiNi3Al2", "space_group": "P-3m1", "property": "optical response and colour of a metal", "method": {"name": "r²SCAN", "program": "dft", "known_error": "In our tests on 21 metals, its reflectance near 633 nm missed the measured one by 4 percentage points in the median, but by 19 to 28 in copper, TiN and AuAl₂, and in an earlier test by 38 in VN."}, "notes": ["The spectrum is that of independent particles, without local fields or spin–orbit coupling. The free electrons' damping isn't calculated, but taken as 0.1 eV. The transitions between bands are smeared by 0.1 eV, and their lifetimes, which would smooth peaks and dips, are left out.", "A reflectance is a flat surface's at normal incidence, and the colour is that of its mirror reflection in daylight. They and ε are means over polarisations. The film is free-standing and has that mean ε, and the sunlight is AM1.5G. The sphere is far smaller than the wavelength, and a value for a range is a mean over photon energy. The dip is the lowest clear local minimum from 390 to 750 nm, and its place is only rough.", "The lowest plasmon is taken as the first energy at which ε₁ rises through zero with an ε₂ under 2, or under 5 if that zero is sharp. The strongest peak of energy loss can lie far higher. Over 8 eV ε₁ often grazes zero, so the plasmon can be many eV wide, and another zero could have counted. Its energy hasn't been tested against measurement."], "structure": {"cell": {"a": 4.105, "c": 10.077}, "sites": [["Ti", "2d", "1/3", "2/3", 0.1654], ["Ni", "2c", 0, 0, 0.2516], ["Ni", "2d", "1/3", "2/3", 0.4161], ["Ni", "2d", "1/3", "2/3", 0.9089], ["Al", "1a", 0, 0, 0], ["Al", "1b", 0, 0, 0.5], ["Al", "2d", "1/3", "2/3", 0.6627]], "relaxed_in": "r²SCAN", "starting_structure": "a calculated one from the Alexandria database"}, "values": {"unscreened_plasma_energy_of_free_electrons_eV": 3.36, "least_unscreened_plasma_energy_over_polarisations_eV": 3.29, "polarisation_of_plasmon_and_onset": "none, as they are those of the mean ε", "lowest_plasmon_eV": 16.8, "interband_onset_eV": null, "reflectance_percent": {"450 nm": 50, "550 nm": 44, "633 nm": 45, "650 nm": 44}, "permittivity_at_633_nm": {"ε1": 5.3, "ε2": 15}, "dip_in_reflectance": {"wavelength_nm": 560, "reflectance_percent": 44}, "interband_ε2": {"0.5 eV": 81, "0.75 eV": 39, "1 eV": 30, "1.25 eV": 17, "1.5 eV": 15, "2 eV": 15, "3 eV": 14, "5 eV": 9.0}, "colour_CIELAB": {"L*": 73, "a*": 0, "b*": -4, "C*": 4}, "sunlight_absorbed_by_an_opaque_piece_percent": 46, "daylight_through_a_10_nm_film_percent": 27, "width_of_hyperbolic_range_eV": 0.0, "absorption_of_a_small_sphere_in_water_um2_per_um3": {"400 to 700 nm": 13, "700 to 1350 nm": 7.5}, "mean_interband_ε2_from_800_to_2500_nm": 32}, "ground_state": {"method": "r²SCAN", "program": "dft", "energy_above_hull_meV_per_atom": 11, "magnetic_order": "none"}, "notes_on_the_results": {"notes": ["The free electrons' plasma energy is 3.36 eV (3.4 across c and 3.3 along c). The mean ε₁ first rises through zero at 1.55 eV, but with an ε₂ of 15 that is too damped to count as a plasmon. The lowest zero that is sharp, or has little loss, is the plasmon at 16.80 eV.", "Up to 8 eV, the mean ε₂ of the transitions between bands has local peaks of 19 at 2.6 eV and 8.4 at 5.9 eV. It is already over 1 at 0.3 eV, the lowest energy that is looked at, so no onset is given. A clear window, in which it stays under 1 just above the plasmon, is looked for only where the plasmon lies under 5 eV.", "At 633 nm, depending on the polarisation, it reflects 46% across c and 41% along c, a contrast of 5 points.", "The absorption of a small sphere of it in water has no strong, clear peak between 0.5 and 5 eV, but rises to 59 μm² per μm³ by 5 eV. The sphere's plasmon needs ε₁ near −3.5 and a small ε₂.", "From 3.50 eV to 3.97 eV, ε₁ is negative for one polarisation and positive for another, and that is the widest of several such stretches. But to count as hyperbolic it has to be larger in size than ε₂ in both, and no such range is 0.05 eV wide. Within that stretch it comes nearest at 3.69 eV, where ε is −1.7 + 15i across c and 1.7 + 14i along c."]}, "run_times": {"this_property": ["r²SCAN single point with independent-particle optics (12 atoms, 540 k-points, 162 bands, k·p interpolation between the k-points): 1.7 min on 4 vCPUs (AMD EPYC)."]}}